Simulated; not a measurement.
{"formula": "Ag2PbRuCl8", "space_group": "P-1", "property": "effective masses", "method": {"name": "r²SCAN+rVV10 without spin–orbit coupling or phonons, as the bare bands' conductivity masses, averaged over each edge's carriers at 300 K", "program": "The DFT code and BoltzTraP2 26.3.1"}, "notes": ["A carrier's mass is the harmonic mean over directions.", "The distance to the next band is the least at one k-point, among the states within 0.1 eV of the edge.", "Spin–orbit coupling on its heavy atoms can change the masses markedly.", "The moments are held in their order, which a real crystal may have lost at 300 K. Another order, even of nearly the same energy, can halve or double a heavy mass.", "The remaining notes are on the crystal's structure and ground state.", "Without a U, the gap in r²SCAN+rVV10 of a compound with moments on an open d shell can be several times too narrow.", "The magnetic orders were compared without spin–orbit coupling, which is strong on Ru, and can change which is lowest.", "r²SCAN+rVV10 can choose the wrong magnetic order, or give one to a crystal that really has none."], "caution": "Some of these results are doubtful; see the notes after them.", "structure": {"cell": {"a": 6.356, "b": 6.137, "c": 8.111, "alpha": 66.6, "beta": 87.78, "gamma": 78.8}, "sites": [["Ag", "2i", 0.4735, 0.2484, 0.2249], ["Pb", "1a", 0, 0, 0], ["Ru", "1b", 0, 0, 0.5], ["Cl", "2i", 0.0308, 0.2984, 0.2095], ["Cl", "2i", 0.1389, 0.2198, 0.6332], ["Cl", "2i", 0.3438, 0.8047, 0.4806], ["Cl", "2i", 0.4268, 0.7282, 0.0883]], "relaxed_in": "r²SCAN+rVV10", "starting_structure": "a calculated one from the Alexandria database"}, "values": {"electron_mass_mₑ": 4.0, "electron_masses_by_direction_mₑ": {"at 2° from c": 2.1, "at 15° from [1−10]": 4.9, "at 15° from [110]": 17}, "electron_density_of_states_mass_mₑ": 4.6, "effective_density_of_conduction_states_at_300_K_per_cm3": 2.5e+20, "distance_to_the_next_conduction_band_of_its_spin_eV": 0.16, "hole_mass_mₑ": 4.4, "hole_masses_by_direction_mₑ": {"at 23° from [1−11]": 2.2, "at 13° from [1−10]": 7.0, "at 20° from [110]": 12}, "hole_density_of_states_mass_mₑ": 5.4, "effective_density_of_valence_states_at_300_K_per_cm3": 3.1e+20, "distance_to_the_next_valence_band_of_its_spin_eV": 0.05}, "ground_state": {"method": "r²SCAN+rVV10", "program": "dft", "energy_above_hull_meV_per_atom": 40, "magnetic_order": "antiferromagnetic"}, "notes_on_the_results": {"notes": ["HSE06 puts a band edge in another valley, so the masses may differ from these.", "The gap of these bands, 0.22 eV, is well under HSE06's, 0.90, so their edges may be other states than the real ones, or have other shapes.", "The magnetic cell is twice as large as the crystal's primitive cell. That folds the bands, so the next band can be the same one, brought from another wavevector.", "The remaining notes are on the crystal's structure and ground state.", "The crystal's relaxation moved far from the starting structure."], "on_the_method": {"known_error": "We have no test on magnets or on bands as narrow as its electrons' and holes', whose masses depend strongly on the functional, and whose real carriers often hop as small polarons."}}, "run_times": {"this_property": ["r²SCAN+rVV10 single point with band energies, 6 runs (24 atoms, 168 k-points, spin-polarised): from 73 s (bands at 1 k-point) to 5.2 min (bands at 320 k-points) on 16 vCPUs, summing to 17 min.", "BoltzTraP2, band interpolation and Boltzmann transport (24 atoms, 14 bands, 558 irreducible k-points): 6 s on 4 vCPUs (AMD EPYC).", "Together these used 4.5 vCPU-hours."]}}